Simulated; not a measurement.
{"formula": "Sr2ScRuO6", "space_group": "Fm-3m", "property": "magnetic ground state among collinear orders", "method": {"name": "r²SCAN", "program": "dft", "known_error": "On insulators without a U in our tests, it told rightly whether a magnet has a net moment or is an antiferromagnet in 124 of 135, missed measured ordered moments by 0.4 μB on average, and gave an order to 9 of 22 that really have none. Its competing phases and elements may have used one too. Put on one zero, their energies agreed within 0.13 meV per atom in nine of ten, but about one magnetic run in fifty ended in another state."}, "notes": ["The moments are spins alone, and a site's is that within a sphere whose radius is about 0.4 of its atom's shortest bond. That holds only a third to three quarters of a 4d or 5d ion's spin."], "caution": "Some of these results are doubtful; see the notes after them.", "values": {"magnetic_order": "antiferromagnetic", "kind_of_order_is_decided_in_this_method": true, "net_moment_μB_per_formula_unit": 0.0, "site_moments_μB": {"Ru": [1.52, -1.52], "O": [0.1, -0.1]}, "list_of_orders": [{"order": "the ground state's order (spins opposed in 2/3 of the Ru–Ru pairs at 5.65 Å)", "energy_meV_per_magnetic_atom": -80}, {"order": "spins opposed in half of the Ru–Ru pairs at 5.65 Å", "energy_meV_per_magnetic_atom": -62}, {"order": "parallel spins", "energy_meV_per_magnetic_atom": 0}, {"order": "no moments", "energy_meV_per_magnetic_atom": 728}]}, "structure": {"cell": {"a": 7.982}, "sites": [["Sr", "8c", 0.25, 0.25, 0.25], ["Sc", "4a", 0, 0, 0], ["Ru", "4b", 0.5, 0.5, 0.5], ["O", "24e", 0.2576, 0, 0]], "relaxed_in": "r²SCAN", "starting_structure": "a calculated one from the Alexandria database"}, "ground_state": {"method": "r²SCAN", "program": "dft", "energy_above_hull_meV_per_atom": 8}, "notes_on_the_results": {"notes": ["By their coarse meshes of k-points, the list's energies can be several meV off.", "The crystal lies 8 meV per atom above another structure of this formula, one from OQMD in space group C2/m.", "Spins are opposed in 2/3 of the Ru–Ru pairs at 5.64 Å and in none at 7.98 Å. The spins form alternating (100) layers, 4.0 Å apart.", "This is the lowest state found from four collinear starts. The list's distances and energies, per Ru, are from rougher runs with fewer k-points, on the structure relaxed from parallel spins. With the two compared states relaxed and with the full k-points, this state lies 80 meV per Ru below parallel spins. In the list, the state at +728 is a metal.", "Without a U, the gap in r²SCAN of a compound with moments on an open d shell can be several times too narrow.", "The ground state leaves out spin–orbit coupling, which is strong on Ru, and can change or remove the moments, and with them the order and any gap."]}}